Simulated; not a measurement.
{"subject": "A step of wet etching: the Si–Si bond of SiH(GeH₃)(SiH₃)–SiH₃, attacked in water by water, with 3 further water molecules", "context": "The cluster is a free molecule that stands for one site of SiGe, with no lattice to hold it. The etchant is met in rinses and every aqueous bath. Clusters and etchants are crossed systematically, so this needn't be a workable etch, and one step's rate isn't a film's etch rate.", "cluster_smiles": "[SiH3][SiH:1]([GeH3])[SiH3:2]", "etchant_smiles": "[OH2:3]", "numbered_atoms": "1 is the centre, 2 leaves it, and 3 or an atom like it attacks. Protons on N, O, S and halogens are free to move, so the names are of the starting forms.", "total_charge": 0, "method": {"search": "A learned potential (OrbMol-v2), with a correction for the solvent that we fitted to DFT, searched at random for the complexes, intermediates and saddles, with protons passing directly or by way of the other molecules. It kept only paths on which the named etchant breaks the named bond, though a water may bind the centre too, and which leave the cluster's other bonds whole. So an attack by another of the molecules, on another bond or on a capping group may be faster. Most of that search ran on a quicker network that we taught to copy the potential, which then refined the lowest. All structures are closed shells, so no path by way of radicals, or of the solid's own electrons and holes, was searched.", "structures_and_vibrations": "B3LYP-D4 in PySCF, in a C-PCM continuum of water with SMD's radii (but at least 2 Å for metals), then converged the lowest candidates, followed each saddle downhill to both its ends by relaxations in short steps, and gave the vibrations, by differences of its forces. Its basis is def2-SVP on H to F, and def2-TZVP on heavier atoms without the main groups' f functions, with diffuse functions on N, chalcogens and halogens. Every structure, vibration and energy here is from DFT or beyond. ", "energies": "Final energies are single points by PySCF, in the def2-TZVPD basis with density fitting, in SMD's continuum of water at 25 °C, with SMD18's radii for Br and I and at least 2 Å for each metal. Elements past Kr have def2's scalar-relativistic core potentials, and there is no other relativity, no spin–orbit coupling and no counterpoise correction. The second continuum is C-PCM, with 1.2 times the van der Waals radii (1.32 Å for H, and at least 2.4 Å for metals) and no surface tensions. The values in a vacuum are on the same structures. There most ions with two or more negative charges don't bind their last electrons, which only the basis holds in. CCSD(T) is a composite estimate of its basis limit in a vacuum, with ωB97M-V's solvation energy added: Hartree–Fock in quadruple zeta, MP2's correlation extrapolated from triple and quadruple zeta (both by PySCF), and Psi4's DLPNO-CCSD(T) less its local MP2 in triple zeta, with its normal cut-offs, but for a tight one on pairs and looser ones on triples. The bases are jun-cc-pV(n+d)Z for H, B to F and Al to Cl, cc-pwCVnZ for the d block, and aug-cc-pwCVnZ less its highest diffuse shell for the heavier p block, with core potentials from Cu on. The d block's outer cores and the heavier p block's d shells are correlated, and other cores are frozen. On 14 small reactions of ours, the local approximation was 0.014 eV (0.6% of their mean size) from canonical CCSD(T) on average, and at most 0.04 eV (3%), and bound every complex a little too weakly. ωB97M-V was repeated in def2-QZVPPD, as a check of the basis. Psi4 repeated ωB97M-V as a second code, with PCMSolver's IEF-PCM on the same spheres, in the median of five tilings. It began from PySCF's orbitals in a small basis, and took from PySCF SMD's surface tensions and any core potentials' integrals.", "charges_and_bond_orders": "Charges, Wiberg's bond orders (both in intrinsic atomic orbitals) and frontier levels are ωB97M-V's in SMD. Atoms are numbered by their lines in that point's own structure, and angles are in degrees.", "free_energies": "A free energy adds to each method's energy the zero-point and thermal terms of a rigid rotor and harmonic oscillator, with Grimme's free-rotor entropy for soft modes, at 1 mol/L. Each state is the lowest arrangement that was found for it, with no symmetry number or entropy of conformers, so values are for one bond. Changes of conformer and of hydrogen bonds, the moves of protons away from an intermediate's centre or within the reactants' and products' complexes, and a metal's uptake of water are all taken to be fast.", "barriers_and_rates": "The barrier is the largest rise in free energy along the path, from the separate reactants, their complex, or any intermediate that is reached before that rise's top. B3LYP-D4, with estimated thermal terms, judges which minima off the path are so reached. But where such a minimum seemed deep enough to raise the barrier, and its way in lay within about 30 kJ/mol of that top, ωB97M-V at 25 °C settles it for all methods. Every method's barrier is along the path that is lowest by ωB97M-V, which needn't be its own lowest. Rates are Eyring's, with no tunnelling or recrossing. The continuum is that of pure water at 25 °C at every temperature, which is a rough stand-in for a hot or concentrated bath, and its own entropy is counted in the energy. Bringing molecules together costs a gas's entropy here, so a barrier from the separate reactants probably grows too fast with temperature, by roughly 15 kJ/mol in 100 K, and these rates give no reliable activation energy."}, "known_errors": "These calculations missed their check against measurements, in every method. On 31 measured rates of molecules in water, ωB97M-V's barriers are 13 kJ/mol (17%) off on average, which is over a hundredfold in rate. It orders 49 of 53 clearly different pairs of molecules' rates rightly, but its differences are about as far off as the measured ones are large. Against 19 etch rates of Si, Ge and their compounds, each taken as one site's barrier, it's 27 kJ/mol (30%) off, and orders only 16 of 21 clear pairs rightly, so it doesn't predict selectivities. Its 22 activation energies are 30 kJ/mol (51%) too low on average. No molecule tested an oxidation, fluoride's attack on Si, or any bond of Si or Ge but Si–O, and nothing tested HfO₂, ZrO₂, a low-k film or any III–V compound but AlN. For Si–Si and Si–H bonds, ωB97M-V's barriers are 4 kJ/mol (5%) off on average against five etch rates of silicon, in baths with no oxidant. In our own tests, three new searches in place of the one, with an earlier and less thorough way of following them up, moved 102 barriers by 4 kJ/mol (6%) on average, 13 of them by over 10, and by at most 26. Converging and vibrating the structures again in a triple-zeta basis on every atom moved 21 smaller cases' barriers by 1.2 kJ/mol (1.4%) on average, and by at most 4. The forces leave out the grid's response. Adding it, on a finer grid, moved 34 structures' free energies by 0.3 kJ/mol on average (0.4% of a typical barrier), and by at most 3.", "separate_reactants": {"about": "The zero of every level is the cluster alone at 1 mol/L, and the etchant together with its waters at 13.8 mol/L, which is pure water's 55.3 shared among such clusters, each in the continuum.", "cluster": {"centre": "Si2", "centre's_charge": 0.04, "centre's_neighbours": [{"atoms": "Si2–Si3", "group": "SiH₃, which leaves", "length_ang": 2.345, "bond_order": 1.0, "charge": 0.41}, {"atoms": "Si2–Si1", "group": "SiH₃", "length_ang": 2.345, "bond_order": 1.0, "charge": 0.41, "angle_from_the_leaving_atom": 110}, {"atoms": "Si2–Ge4", "group": "GeH₃", "length_ang": 2.394, "bond_order": 0.99, "charge": 0.25, "angle_from_the_leaving_atom": 110}, {"atoms": "Si2–H8", "group": "H", "length_ang": 1.491, "bond_order": 0.96, "charge": -0.1, "angle_from_the_leaving_atom": 109}], "highest_filled_eV": -9.611, "lowest_empty_eV": 1.115}, "etchant_with_its_waters": {"molecules": "4 H₂O", "highest_filled_eV": -11.552}}, "mechanism": "direct: no adduct of the new group was found to lie on the path", "lowest_path_found": [{"point": "the reactants' complex", "molecules": "GeSi₃H₁₀ + 4 H₂O", "free_energy_at_25_C_kJ_per_mol": {"ωB97M-V": 22.5, "PBE0-D3(BJ)": 20.5, "r²SCAN-D4": 22.2, "LC-ωPBE-D3(BJ)": 20.5, "ωB97M-V in C-PCM": 34.6}, "energy_without_thermal_terms_by_ωB97M-V_kJ_per_mol": -22.4, "centre": "Si2", "centre's_charge": 0.04, "centre's_neighbours": [{"atoms": "Si2–Si4", "group": "SiH₃, which leaves", "length_ang": 2.345, "bond_order": 1.0, "charge": 0.42}, {"atoms": "Si2–Si1", "group": "SiH₃", "length_ang": 2.344, "bond_order": 1.0, "charge": 0.41, "angle_from_the_leaving_atom": 110}, {"atoms": "Si2–Ge3", "group": "GeH₃", "length_ang": 2.395, "bond_order": 0.99, "charge": 0.24, "angle_from_the_leaving_atom": 109}, {"atoms": "Si2–H12", "group": "H", "length_ang": 1.487, "bond_order": 0.96, "charge": -0.1, "angle_from_the_leaving_atom": 109}]}, {"point": "saddle 1", "what": "Between the two ends of its descents, Si2–O7 forms, Si2–Si4 breaks, H19 moves from O5 to O6, H22 moves from O6 to Si4, H24 moves from O7 to O8 and H25 moves from O8 to O5.", "unstable_mode_per_cm": "589i", "that_mode_mostly_changes": ["O5–H19", "O6–H19"], "free_energy_at_25_C_kJ_per_mol": {"ωB97M-V": 143.0, "PBE0-D3(BJ)": 141.7, "r²SCAN-D4": 137.8, "LC-ωPBE-D3(BJ)": 152.6, "ωB97M-V in C-PCM": 153.6}, "energy_without_thermal_terms_by_ωB97M-V_kJ_per_mol": 105.8, "centre": "Si2", "centre's_charge": 0.67, "centre's_neighbours": [{"atoms": "Si2–Si4", "group": "SiH₃, which leaves", "length_ang": 3.596, "bond_order": 0.08, "charge": -0.22}, {"atoms": "Si2–Si1", "group": "SiH₃", "length_ang": 2.35, "bond_order": 0.97, "charge": 0.34, "angle_from_the_leaving_atom": 69}, {"atoms": "Si2–Ge3", "group": "GeH₃", "length_ang": 2.402, "bond_order": 0.96, "charge": 0.2, "angle_from_the_leaving_atom": 81}, {"atoms": "Si2–O7", "group": "OH", "length_ang": 1.702, "bond_order": 0.68, "charge": -0.88, "hydrogen_bonds_accepted": 1, "angle_from_the_leaving_atom": 170}, {"atoms": "Si2–H12", "group": "H", "length_ang": 1.476, "bond_order": 0.93, "charge": -0.14, "angle_from_the_leaving_atom": 73}], "other_changing_bonds": [{"atoms": "Si4–H22", "length_ang": 2.218, "bond_order": 0.22}, {"atoms": "O5–H19", "length_ang": 1.216, "bond_order": 0.41}, {"atoms": "O6–H19", "length_ang": 1.202, "bond_order": 0.42}, {"atoms": "O6–H22", "length_ang": 1.04, "bond_order": 0.65}, {"atoms": "O8–H25", "length_ang": 1.599, "bond_order": 0.16}]}, {"point": "the products' complex", "molecules": "GeSi₂H₈O + SiH₄ + 3 H₂O", "free_energy_at_25_C_kJ_per_mol": {"ωB97M-V": -34.5, "PBE0-D3(BJ)": -15.4, "r²SCAN-D4": -26.4, "LC-ωPBE-D3(BJ)": -24.1, "ωB97M-V in C-PCM": -31.0}, "energy_without_thermal_terms_by_ωB97M-V_kJ_per_mol": -71.8, "centre": "Si2", "centre's_charge": 0.72, "centre's_neighbours": [{"atoms": "Si2–Si4", "group": "SiH₄, which leaves", "length_ang": 4.493, "bond_order": 0, "charge": 0.56}, {"atoms": "Si2–Si1", "group": "SiH₃", "length_ang": 2.347, "bond_order": 0.98, "charge": 0.37}, {"atoms": "Si2–Ge3", "group": "GeH₃", "length_ang": 2.399, "bond_order": 0.95, "charge": 0.18}, {"atoms": "Si2–O5", "group": "OH", "length_ang": 1.664, "bond_order": 0.75, "charge": -0.89, "hydrogen_bonds_accepted": 1}, {"atoms": "Si2–H12", "group": "H", "length_ang": 1.493, "bond_order": 0.9, "charge": -0.16}]}], "barrier": {"at_25_C_kJ_per_mol": {"ωB97M-V": 143.0, "PBE0-D3(BJ)": 141.7, "r²SCAN-D4": 137.8, "LC-ωPBE-D3(BJ)": 152.6, "ωB97M-V in C-PCM": 153.6}, "range_over_the_methods_kJ_per_mol": 15.8, "that_range_as_percent_of_ωB97M-V's_barrier": 11, "by_ωB97M-V_it_runs": "from the separate reactants to saddle 1", "its_parts_by_ωB97M-V_kJ_per_mol": {"energy_in_a_vacuum": 164.5, "the_continuum": -58.7, "zero_point_energy": -8.3, "thermal_enthalpy": -1.4, "minus_T_times_entropy": 47.0}, "the_same_rise_by_the_structures'_B3LYP-D4_kJ_per_mol": 156.0, "the_same_rise_in_repeats_kJ_per_mol": {"ωB97M-V/def2-QZVPPD": 145.0, "ωB97M-V by Psi4": 142.9}}, "rates": [{"celsius": 25, "barrier_by_ωB97M-V_kJ_per_mol": 143.0, "log10_of_the_rate_per_second_in_pure_water": {"ωB97M-V": -12.3, "PBE0-D3(BJ)": -12.0, "r²SCAN-D4": -11.4, "LC-ωPBE-D3(BJ)": -13.9, "ωB97M-V in C-PCM": -14.1}}, {"celsius": 80, "barrier_by_ωB97M-V_kJ_per_mol": 152.0, "log10_of_the_rate_per_second_in_pure_water": {"ωB97M-V": -9.6, "PBE0-D3(BJ)": -9.4, "r²SCAN-D4": -8.8, "LC-ωPBE-D3(BJ)": -11.0, "ωB97M-V in C-PCM": -11.2}}, {"celsius": 160, "barrier_by_ωB97M-V_kJ_per_mol": 165.0, "log10_of_the_rate_per_second_in_pure_water": {"ωB97M-V": -6.9, "PBE0-D3(BJ)": -6.8, "r²SCAN-D4": -6.3, "LC-ωPBE-D3(BJ)": -8.1, "ωB97M-V in C-PCM": -8.2}}], "net_reaction": {"about": "That bond's reaction with the neutral reagent, between separate molecules in the continuum with no explicit water, each at 1 mol/L but for water, which is pure. Against eight measured equilibria, ωB97M-V's net reactions are 28 kJ/mol (109%) too favourable for the four in which HF replaces a borate's OH, and 6 (47%) off on average for the rest.", "smiles": "O + [SiH3][SiH]([SiH3])[GeH3] >> O[SiH]([SiH3])[GeH3] + [SiH4]", "free_energy_at_25_C_kJ_per_mol": {"ωB97M-V": -61.6, "PBE0-D3(BJ)": -40.5, "r²SCAN-D4": -54.3, "LC-ωPBE-D3(BJ)": -47.0, "CCSD(T)": -54.7, "ωB97M-V in C-PCM": -65.9}, "energy_without_thermal_terms_by_ωB97M-V_kJ_per_mol": -44.7}, "other_saddles_or_held_points": {"about": "These are the structures' own B3LYP-D4 energies, with no thermal terms, above the reactants' complex. None is on the paths above.", "list": [{"between": ["the reactants' complex", "an adduct"], "is_a_saddle": true, "energy_kJ_per_mol": 94.9, "changing_bonds_ang": ["Si–O 1.82", "O–H 1.19", "O–H 1.24", "O–H 1.58"]}, {"between": ["the products' complex", "an intermediate with the bond broken and a new group on the centre"], "is_a_saddle": true, "energy_kJ_per_mol": 115.4, "changing_bonds_ang": ["Si–H 1.96", "O–H 1.46", "O–H 1.13", "O–H 1.05"]}, {"between": ["the reactants' complex", "an intermediate with the bond broken and a new group on the centre"], "is_a_saddle": true, "energy_kJ_per_mol": 131.6, "changing_bonds_ang": ["Si–Si 2.93", "O–H 1.02", "O–H 1.57"]}, {"between": ["an intermediate with the bond broken and a new group on the centre", "an adduct"], "is_a_saddle": true, "energy_kJ_per_mol": 141.3, "changing_bonds_ang": ["Si–Si 3.10"]}]}, "starts_in_the_search": 8256, "series": ["SiH–SiH₃, with SiH₃ or GeH₃ on the centre, in which what changes is the number of GeH₃ groups on the centre", "SiH(GeH₃)(SiH₃)–SiH₃ with each etchant"], "structures_ang": {"the separate cluster": ["Si 1.627 1.515 -0.111", "Si -0.474 0.474 -0.096", "Si -0.843 -0.536 1.988", "Ge -0.568 -1.183 -1.822", "H 1.716 2.557 0.947", "H 2.687 0.503 0.139", "H 1.893 2.158 -1.426", "H -1.531 1.496 -0.341", "H -0.797 0.468 3.085", "H -2.167 -1.211 2.024", "H 0.210 -1.555 2.241", "H 0.528 -2.243 -1.591", "H -0.344 -0.548 -3.210", "H -1.937 -1.895 -1.826"], "the reactants' complex": ["Si -0.332 1.721 -2.077", "Si 0.893 0.061 -0.964", "Ge 2.105 1.040 0.855", "Si 2.398 -0.957 -2.446", "O -1.779 -2.571 1.209", "O -3.153 -0.385 0.254", "O -1.684 1.255 1.890", "O -0.415 -0.938 2.965", "H 0.599 2.725 -2.659", "H -1.247 2.421 -1.137", "H -1.144 1.143 -3.181", "H -0.042 -0.969 -0.436", "H 1.263 2.112 1.578", "H 2.506 -0.036 1.887", "H 3.391 1.713 0.333", "H 1.683 -1.611 -3.575", "H 3.318 0.068 -3.007", "H 3.215 -1.988 -1.751", "H -2.292 -1.840 0.783", "H -1.179 -2.886 0.516", "H -2.633 0.294 0.752", "H -2.996 -0.193 -0.682", "H -1.036 1.842 1.472", "H -1.146 0.537 2.307", "H -0.826 -1.595 2.349", "H 0.533 -0.964 2.767"], "saddle 1": ["Si -1.809 0.779 -0.005", "Si 0.222 0.421 1.121", "Ge 1.323 2.467 1.730", "Si 0.793 1.749 -2.172", "O -0.747 -2.891 -0.888", "O 0.845 -1.485 -2.039", "O -0.114 -0.466 2.534", "O -0.524 -3.054 1.710", "H -2.111 -0.262 -1.021", "H -1.897 2.121 -0.634", "H -2.898 0.713 1.018", "H 1.158 -0.501 0.449", "H 1.651 2.431 3.243", "H 2.648 2.676 0.971", "H 0.429 3.699 1.480", "H -0.202 2.225 -3.220", "H 0.787 2.984 -1.293", "H 2.081 2.034 -2.934", "H 0.035 -2.145 -1.445", "H -1.653 -2.577 -1.051", "H 0.768 -1.672 -2.991", "H 0.740 -0.456 -1.938", "H -0.759 -0.104 3.162", "H -0.375 -2.166 2.118", "H -0.630 -2.929 0.119", "H 0.240 -3.590 1.975"], "the products' complex": ["Si 2.616 2.044 -0.513", "Si 0.562 1.991 0.619", "Ge 0.733 0.826 2.709", "Si 0.553 -2.487 0.254", "O -0.556 1.287 -0.393", "O -2.702 -1.532 -1.757", "O -0.412 -0.274 -2.631", "O -2.730 0.044 0.481", "H 3.612 2.778 0.314", "H 3.124 0.669 -0.755", "H 2.491 2.736 -1.825", "H 0.150 3.391 0.932", "H 1.512 -0.499 2.573", "H -0.665 0.494 3.277", "H 1.473 1.703 3.742", "H 0.059 -3.328 -0.865", "H 1.376 -3.321 1.165", "H -0.601 -1.937 1.003", "H 1.378 -1.381 -0.281", "H -2.784 -0.605 -0.266", "H -1.875 -1.153 -2.146", "H -2.506 -2.469 -1.609", "H -0.374 0.354 -1.871", "H -0.577 0.280 -3.409", "H -1.381 0.872 -0.005", "H -2.477 -0.483 1.255"]}, "run_times": ["search by a learned potential (OrbMol-v2) plus a model of solvation (26 atoms): 739 s on 32 vCPUs (AMD EPYC).", "convergence of saddles, with the descents to their ends, by B3LYP-D4 in C-PCM water, in PySCF, 6 runs (26 atoms): 544 to 2,801 s each on 8 vCPUs (AMD EPYC, Intel Xeon).", "relaxation of the lowest candidates by B3LYP-D4 in C-PCM water, in PySCF, 2 runs (26 atoms): 273 to 334 s each on 8 vCPUs (AMD EPYC).", "vibrations by B3LYP-D4 in C-PCM water, in PySCF, 4 runs (14 to 26 atoms): 124 to 865 s each on 16 vCPUs (AMD EPYC, Intel Xeon).", "def2-TZVPD single points in PySCF, in four functionals in SMD water, and in ωB97M-V also in C-PCM and a vacuum, 12 runs (3 to 26 atoms): 18 to 906 s each on 4 vCPUs (AMD EPYC).", "search by a learned potential (OrbMol-v2) plus a model of solvation, 3 runs (12 to 14 atoms): 18 to 287 s each on 16 vCPUs (AMD EPYC).", "relaxation of the lowest candidates by B3LYP-D4 in C-PCM water, in PySCF, 5 runs (3 to 14 atoms): 15 to 144 s each on 4 vCPUs (AMD EPYC).", "vibrations by B3LYP-D4 in C-PCM water, in PySCF, 4 runs (3 to 12 atoms): 7 to 265 s each on 4 vCPUs (AMD EPYC, Intel Xeon).", "search by a learned potential (OrbMol-v2) plus a model of solvation, 2 runs (3 to 5 atoms): 10 to 16 s each on 4 vCPUs (AMD EPYC).", "ωB97M-V/def2-QZVPPD single point in SMD water, in PySCF, 3 runs (26 atoms): 168 to 243 s each on 16 vCPUs (AMD EPYC).", "ωB97M-V/def2-QZVPPD single point in SMD water, in PySCF, 2 runs (12 to 14 atoms): 51 to 146 s each on 4 vCPUs (Intel Xeon)."]}